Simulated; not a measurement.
{"formula": "Sr3PdAs4", "space_group": "Immm", "property": "electric field gradients and quadrupole couplings", "method": {"name": "r²SCAN+rVV10", "program": "dft", "known_error": "In our tests on 74 crystals, 83 quadrupole couplings of various elements lay typically 10% from the measured ones, and within 25% four times in five, though small ones can be far off."}, "notes": ["The gradients are for atoms at rest. Vzz is the tensor's principal value of largest size. A coupling is the size of eQVzz/h, for the isotope's tabulated quadrupole moment Q (Stone, IAEA, INDC(NDS)-0833, 2021). A site's number counts its element's sites in the structure's order."], "caution": "Some of these results are doubtful; see the notes after them.", "structure": {"cell": {"a": 4.752, "b": 5.812, "c": 15.572}, "sites": [["Sr", "2a", 0, 0, 0], ["Sr", "4j", 0.5, 0, 0.3089], ["Pd", "2c", 0.5, 0.5, 0], ["As", "8l", 0, 0.2859, 0.3801]], "relaxed_in": "r²SCAN+rVV10", "starting_structure": "a calculated one from the Alexandria database"}, "values": {"sites": {"Sr1": {"Vzz_1e21_V_per_m2": -2.17, "asymmetry": 0.29, "isotope": "87Sr", "quadrupole_coupling_size_MHz": 16.0, "highest_NQR_line_MHz": 2.65}, "Sr2": {"Vzz_1e21_V_per_m2": 1.67, "asymmetry": 0.38, "isotope": "87Sr", "quadrupole_coupling_size_MHz": 12.3, "highest_NQR_line_MHz": 2.03}, "Pd": {"Vzz_1e21_V_per_m2": null}, "As": {"Vzz_1e21_V_per_m2": 25.0, "asymmetry": 0.7, "Vzz_axis": "along b (towards a neighbouring As)", "isotope": "75As", "quadrupole_coupling_size_MHz": 188, "highest_NQR_line_MHz": 101}}}, "ground_state": {"method": "r²SCAN+rVV10", "program": "dft", "energy_above_hull_meV_per_atom": 50, "magnetic_order": "none"}, "notes_on_the_results": {"notes": ["In 10²¹ V/m², Vzz comes out as −3.84 (asymmetry 0.58) at Pd. That isn't given as a value, since it's what is left of large parts that cancel, on which our codes have disagreed.", "By Löwdin's projections, As's p orbital along the axis of Vzz holds 0.96 electrons, and the two across it 1.39 each on average. These counts move charge from anions to cations, so they compare only between sites with like neighbours, and to about 0.03 electron. In our tests such counts followed large changes of a gradient, but not always those of about 10%.", "At Sr1 and Sr2, a coarser mesh of k-points may change the gradient by up to a quarter, or by 0.04 × 10²¹ V/m² where it is small."]}, "run_times": {"this_property": ["r²SCAN+rVV10 single point with electric field gradients, 2 runs (8 atoms): 13 s (972 k-points) and 20 s (1,920 k-points) on 16 vCPUs (AMD EPYC).", "r²SCAN+rVV10 single point (8 atoms, 480 k-points): 14 s on 16 vCPUs (AMD EPYC).", "Together these used 13 vCPU-minutes."]}}